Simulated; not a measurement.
{"formula": "Sc2ZrNi3", "space_group": "Cmmm", "property": "relaxed structure and formation energy", "method": {"name": "r²SCAN", "program": "dft", "known_error": "On alloys and other crystals with few anions or none in our tests, it missed measured formation enthalpies by 0.05 eV per atom and volumes by 1.5% on average. Its competing phases and elements may have used any of our builds. Put on one zero, their energies agreed within 0.13 meV per atom in nine of ten, but about one magnetic run in fifty ended in another state."}, "notes": ["A learned potential took the relaxation's first steps, and DFT finished it. No distortion of lower symmetry was looked for, except any that an order of spins or orbitals brings, so the crystal may be unstable against one.", "The hull is built from a list of measured and predicted phases of these elements, in the same method. Most of those were relaxed by a learned potential and then loosely by DFT, which in a few left the potential's cell as it was.", "In our tests the cohesive energies of 22 transition metals missed by 0.4 eV per atom on average, and a compound carries its elements' errors in proportion.", "The states at the Fermi level are averaged over about 0.1 eV.", "A label such as Ni1 counts that element's sites, in the structure's order.", "The formation energy is relative to hcp Sc (ferromagnetic in r²SCAN, unlike the real metal; the moments lower that metal by about 40 meV per Sc atom), ω-Zr (lower in r²SCAN than its usual form) and ferromagnetic fcc Ni.", "Our list of phases has no other structure of this formula, so none was compared."], "structure": {"cell": {"a": 4.469, "b": 13.537, "c": 3.159}, "sites": [["Sc", "4i", 0, 0.3301, 0], ["Zr", "2a", 0, 0, 0], ["Ni", "2c", 0.5, 0, 0.5], ["Ni", "4j", 0, 0.1581, 0.5]], "relaxed_in": "r²SCAN", "before_relaxation": {"source": "a calculated one from the Alexandria database", "space_group": "Cmmm", "cell": {"a": 4.491, "b": 13.53, "c": 3.208}, "sites": [["Sc", "4i", 0, 0.3307, 0], ["Zr", "2a", 0, 0, 0], ["Ni", "2c", 0.5, 0, 0.5], ["Ni", "4j", 0, 0.1612, 0.5]]}}, "values": {"formation_energy_eV_per_atom": -0.425, "energy_above_hull_meV_per_atom": 37, "cohesive_energy_eV_per_atom": 5.04, "band_gap_eV": 0.0, "states_at_fermi_level_per_eV_per_atom": 0.75, "unenhanced_sommerfeld_coefficient_mJ_per_K2_per_mol_of_atoms": 1.77, "density_g_per_cm3": 6.21, "volume_Å3_per_atom": 15.93, "magnetic_order": "none", "dimensions_of_bonding": 3, "is_polar": false, "nearest_neighbours_Å": {"Zr–Ni": 2.66, "Sc–Ni": 2.74}, "neighbours": {"Sc": "8 Ni (4 at 2.74, 2 at 2.79 and 2 at 2.81 Å), 4 Sc (2 at 3.11 and 2 at 3.16 Å) and 2 Zr at 3.21 Å", "Zr": "8 Ni (4 at 2.66 and 4 at 2.74 Å), 2 Zr at 3.16 Å and 4 Sc at 3.21 Å", "Ni1": "4 Zr at 2.74 Å, 4 Sc at 2.79 Å and 6 Ni (4 at 3.09 and 2 at 3.16 Å)", "Ni2": "2 Zr at 2.66 Å, 6 Sc (4 at 2.74 and 2 at 2.81 Å) and 4 Ni (2 at 3.09 and 2 at 3.16 Å)"}, "lowest_mixture_of_other_formulas": [{"formula": "ScNi", "space_group": "Pm-3m", "share_of_atoms": 0.667, "formation_energy_eV_per_atom": -0.466, "structure_is_from": "the Materials Project"}, {"formula": "ZrNi", "space_group": "Cmcm", "share_of_atoms": 0.333, "formation_energy_eV_per_atom": -0.456, "structure_is_from": "the Materials Project"}], "energy_above_that_mixture_meV_per_atom": 37}, "notes_on_the_results": {"notes": ["The relaxed crystal is itself among the listed phases, one from Alexandria.", "No lower state came from starting with parallel or opposed spins."]}, "run_times": {"relaxation_and_ground_state": ["The learned potential PET-OMat, first guess at the structure, which DFT may not use (6 atoms): 6 s on 4 vCPUs (Intel Xeon).", "r²SCAN single point, 14 runs: from 5 s (6 atoms, 336 k-points, light settings) to 39 s (12 atoms, 162 k-points, spin-polarised, light settings) on 4 vCPUs (AMD EPYC), summing to 3.9 min.", "r²SCAN relaxation (6 atoms, 384 k-points, 5 steps): 13 s on 4 vCPUs (AMD EPYC).", "r²SCAN relaxation (6 atoms, 936 k-points, 5 steps): 12 s on 16 vCPUs (AMD EPYC).", "r²SCAN single point with band energies (6 atoms, 432 k-points, bands at 367 k-points): 6 s on 16 vCPUs (AMD EPYC).", "Together these used 21 vCPU-minutes."]}}